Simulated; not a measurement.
{"formula": "Sr2Rh3AuBi4", "space_group": "P-4m2", "property": "electric field gradients and quadrupole couplings", "method": {"name": "r²SCAN+rVV10", "program": "dft", "known_error": "These runs use's own PAW data, which differ from the ground state's."}, "notes": ["Spin–orbit coupling is left out, which can move the gradients at and beside Au and Bi. In our tests it moved some heavy elements' by next to nothing, and Bi's in Bi₂Se₃ by over half."], "caution": "Some of these results are doubtful; see the notes after them.", "structure": {"cell": {"a": 4.836, "c": 10.541}, "sites": [["Sr", "2g", 0, 0.5, 0.2447], ["Rh", "1a", 0, 0, 0], ["Rh", "2g", 0, 0.5, 0.617], ["Au", "1b", 0.5, 0.5, 0], ["Bi", "1c", 0.5, 0.5, 0.5], ["Bi", "1d", 0, 0, 0.5], ["Bi", "2g", 0, 0.5, 0.8676]], "relaxed_in": "r²SCAN+rVV10", "starting_structure": "a calculated one from the Alexandria database"}, "values": {"sites": {"Sr": {"Vzz_1e21_V_per_m2": -0.61, "asymmetry": 0.62, "isotope": "87Sr", "quadrupole_coupling_size_MHz": 4.47, "highest_NQR_line_MHz": 0.722}, "Rh1": {"Vzz_1e21_V_per_m2": 1.26, "asymmetry": 0.0}, "Rh2": {"Vzz_1e21_V_per_m2": -1.35, "asymmetry": 0.07}, "Au": {"Vzz_1e21_V_per_m2": 3.75, "asymmetry": 0.0, "isotope": "197Au", "quadrupole_coupling_size_MHz": 49.6, "highest_NQR_line_MHz": 24.8}, "Bi1": {"Vzz_1e21_V_per_m2": -26.1, "asymmetry": 0.0, "Vzz_axis": "along c", "isotope": "209Bi", "quadrupole_coupling_size_MHz": 267, "highest_NQR_line_MHz": 44.4}, "Bi2": {"Vzz_1e21_V_per_m2": -29.1, "asymmetry": 0.0, "Vzz_axis": "along c", "isotope": "209Bi", "quadrupole_coupling_size_MHz": 297, "highest_NQR_line_MHz": 49.4}, "Bi3": {"Vzz_1e21_V_per_m2": 16.7, "asymmetry": 0.72, "Vzz_axis": "at right angles to c", "isotope": "209Bi", "quadrupole_coupling_size_MHz": 171, "highest_NQR_line_MHz": 27.2}}}, "ground_state": {"method": "r²SCAN+rVV10", "program": "dft", "energy_above_hull_meV_per_atom": 92, "magnetic_order": "none"}, "notes_on_the_results": {"notes": ["The gradients are for atoms at rest. Vzz is the tensor's principal value of largest size. A coupling is the size of eQVzz/h, for the isotope's tabulated quadrupole moment Q (Stone, IAEA, INDC(NDS)-0833, 2021, and for Bi arXiv:2503.19488). A site's number counts its element's sites in the structure's order.", "By Löwdin's projections in the DFT code, Bi1's p orbital along the axis of Vzz holds 1.22 electrons, and the two across it 1.02 each on average; Bi2's p orbital along the axis of Vzz holds 1.22 electrons, and the two across it 1.02 each on average; Bi3's p orbital along the axis of Vzz holds 1.17 electrons, and the two across it 1.13 each on average. These counts move charge from anions to cations, so they compare only between sites with like neighbours, and to about 0.03 electron. In our tests such counts followed large changes of a gradient, but not always those of about 10%.", "The gradient at Au is less sure than the known error says. Those of linear gold(I) were 11 to 38% too small, and those of square-planar gold(III) up to 1.9 mm/s off, most of all where the measured one is near zero.", "At Sr, Rh1, Rh2 and Au, a coarser mesh of k-points may change the gradient by up to a quarter, or by 0.04 × 10²¹ V/m² where it is small."]}, "run_times": {"this_property": ["r²SCAN+rVV10 single point with electric field gradients (10 atoms, 1,620 k-points): 3.6 min on 4 vCPUs (Intel Xeon).", "r²SCAN+rVV10 single point with electric field gradients on a coarser k-mesh as a check (10 atoms, 768 k-points): 53 s on 4 vCPUs (Intel Xeon).", "r²SCAN+rVV10 single point (10 atoms, 384 k-points): 42 s on 4 vCPUs (Intel Xeon).", "Together these used 21 vCPU-minutes."]}}